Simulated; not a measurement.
{"formula": "Cu2FeBr6", "space_group": "C2/c", "property": "orbital make-up of the electronic states", "method": {"name": "r²SCAN+U+rVV10 (U = 3 eV on Cu and 2.5 eV on Fe), with Löwdin's projections of the states", "program": "our DFT code", "known_error": "In our tests on eleven compounds of Cr to Ni, VASP's U, which acts on other orbitals than our DFT code's, gave the d states 1 to 9 points more of the valence edge, in one made the lowest empty state another band's, and moved the d states' centre up by up to 0.4 eV and the anion's p down by up to 0.6 in the five where those were compared, while another choice of orbitals often changes a share by 10 to 60% of itself."}, "notes": ["Our DFT code projects the states on free atoms' orbitals, made orthogonal by Löwdin's method, and our own script averages over energy, so counts and shares are approximate.", "A shell's centre is the mean energy of the middle 80% of its filled states, over all its element's atoms, and its marks are the means around their 10% and 90% points. Its count includes its share of the bonds, so a formally empty shell has one too.", "Energies are from the Fermi level, and states are counted down to −12 eV, or −17 for Br 4p. A shell may have gaps between its marks, so its centre is a mean and needn't be a level. Weight in a distant band can pull a mark far out, and the centre too.", "The U lowers the filled states of the shell that it acts on and raises the empty ones, so these figures depend on its size.", "Densities of states are of both spins, and are converged to about 5%, except beside narrow peaks and in dips. Those at the Fermi level are averaged over about 0.1 eV, so beside a steep edge they take in its tail.", "The rest of the states lies in shells that aren't named, such as most elements' outer s, or in no orbital, as between the atoms. Most metals' empty p shells aren't projected on, so their neighbours' counts and shares take in part of that weight.", "These states are calculated without spin–orbit coupling, which would split Br 4p.", "The remaining notes are on the crystal's structure and ground state.", "r²SCAN+U+rVV10 can choose the wrong magnetic order, or give one to a crystal that really has none."], "caution": "The crystal's structure or ground state is in some doubt; see the notes after the results.", "values": {"filled_shells": {"Cu 3d": {"electrons_per_atom": 9.7, "centre_eV": -2.8, "lower_mark_eV": -4.1, "upper_mark_eV": -1.1}, "Fe 3d": {"electrons_per_atom": 6.0, "centre_eV": -6.64, "lower_mark_eV": -7.3, "upper_mark_eV": -2.5}, "Br 4p": {"electrons_per_atom": 5.5, "centre_eV": -2.79, "lower_mark_eV": -4.7, "upper_mark_eV": -1.0}}, "states_at_the_fermi_level_per_eV_per_atom": 0.27, "mean_states_per_eV_per_atom_in_ranges_from_the_fermi_level": {"−1.5 to 0 eV": 0.74, "−0.3 to 0 eV": 0.19, "0 to 0.3 eV": 0.37, "0 to 1.5 eV": 0.44}, "shares_at_the_fermi_level_percent": {"Br 4p": 50, "Cu 3d": 48, "the rest": 2}, "states_at_the_fermi_level_per_eV_per_atom_of_its_element": {"Cu 3d": 0.58, "Fe 3d": 0.004, "Br 4p": 0.2}}, "structure": {"cell": {"a": 13.23, "b": 14.599, "c": 5.96, "beta": 119.99}, "sites": [["Cu", "8f", 0.1848, 0.0797, 0.3233], ["Fe", "4e", 0, 0.315, 0.25], ["Br", "8f", 0.1141, 0.4069, 0.6183], ["Br", "8f", 0.1223, 0.232, 0.1387], ["Br", "8f", 0.141, 0.0725, 0.6617]], "relaxed_in": "r²SCAN+U+rVV10 (U = 3 eV on Cu and 2.5 eV on Fe)", "starting_structure": "a calculated one from the Alexandria database"}, "ground_state": {"method": "r²SCAN+U+rVV10", "program": "our DFT code", "energy_above_hull_meV_per_atom": 84, "magnetic_order": "ferromagnetic", "kind_of_order_is_decided_in_this_method": false}, "notes_on_the_results": {"notes": ["Within 1.5 eV of the Fermi level the density of states, per eV and atom and averaged over about 0.1 eV, is highest (1.70) at +1.00 eV. It stays above half of that from +0.83 to +1.13 eV. Within 1.5 eV of the Fermi level it is lowest (0.000) at the upper end of that range.", "The remaining notes are on the crystal's structure and ground state.", "The crystal's relaxation moved far from the starting structure.", "Started from a learned potential's guess instead, DFT relaxes the crystal into another form, with space group P-1 and 27.96 Å³ per atom, which is 4 meV per atom lower.", "The magnetic order is undecided, since the lowest states are too close to rank with confidence.", "The electrons with a U may settle in several states, and this is the lowest that a search found in this cell.", "The crystal comes out as a metal with its U, which suits insulators: a U favours moments, and an order of charges or orbitals that would open a gap can be missed."]}, "run_times": {"this_property": ["Our DFT code, r²SCAN+U+rVV10 single point with density of states (18 atoms, 112 k-points, 768-point k-mesh for the density of states, spin-polarised): 6.7 min on 16 vCPUs (AMD EPYC)."]}}